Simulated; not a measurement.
{"formula": "CoAu2(CN)8·8H2O", "space_group": "P-1", "property": "relaxed structure and formation energy", "method": {"name": "r²SCAN+rVV10", "program": "dft", "known_error": "On molecular and organic crystals with hydrogen in our tests, none with a Hubbard U, it put 14 formation energies 0.1 eV per atom below their measured enthalpies, and made volumes 5% too small, on average. Its competing phases and elements may have used one too. Put on one zero, their energies agreed within 0.13 meV per atom in nine of ten, but about one magnetic run in fifty ended in another state."}, "notes": ["The values with spin–orbit coupling rest on a further run, with no atom moved and the spins started along c. All the others leave it out.", "The hull is built from a list of measured and predicted phases of these elements, in the same method. Most of those were relaxed by a learned potential and then loosely by DFT, which in a few left the potential's cell as it was.", "In our tests the cohesive energies of 22 transition metals missed by 0.4 eV per atom on average, and a compound carries its elements' errors in proportion.", "The formation energy leaves out zero-point energy, which matters with so much hydrogen.", "A label such as Au1 counts that element's sites, in the structure's order.", "Our list of phases has no other structure of this formula, so none was compared.", "Without a U, the gap in r²SCAN+rVV10 of a compound with moments on an open d shell can be several times too narrow.", "r²SCAN+rVV10 can choose the wrong magnetic order, or give one to a crystal that really has none."], "caution": "Some of these results are doubtful; see the notes after them.", "structure": {"cell": {"a": 6.378, "b": 8.295, "c": 10.093, "alpha": 93.16, "beta": 105.59, "gamma": 99.5}, "sites": [["Co", "1a", 0, 0, 0], ["Au", "1f", 0.5, 0, 0.5], ["Au", "1g", 0, 0.5, 0.5], ["C", "2i", 0.0069, 0.4232, 0.6842], ["C", "2i", 0.1003, 0.7294, 0.5917], ["C", "2i", 0.3198, 0.0076, 0.3063], ["C", "2i", 0.4512, 0.2233, 0.5518], ["O", "2i", 0.0159, 0.2532, 0.0335], ["O", "2i", 0.2564, 0.035, 0.9129], ["O", "2i", 0.3991, 0.4489, 0.1637], ["O", "2i", 0.4131, 0.7039, -0.0002], ["N", "2i", 0.0168, 0.3823, 0.7926], ["N", "2i", 0.1575, 0.8618, 0.6465], ["N", "2i", 0.2174, 0.0123, 0.1939], ["N", "2i", 0.4256, 0.3533, 0.5827], ["H", "2i", 0.0173, 0.3016, 0.9462], ["H", "2i", 0.1476, 0.3186, 0.1023], ["H", "2i", 0.2304, -0.003, 0.8158], ["H", "2i", 0.264, 0.7295, 0.9718], ["H", "2i", 0.3841, 0.1275, 0.9414], ["H", "2i", 0.4048, 0.6188, 0.0635], ["H", "2i", 0.4722, 0.4955, 0.2589], ["H", "2i", 0.4993, 0.3913, 0.1281]], "relaxed_in": "r²SCAN+rVV10", "before_relaxation": {"source": "a measured one from the Crystallography Open Database", "space_group": "P-1", "cell": {"a": 6.648, "b": 8.512, "c": 10.084, "alpha": 92.78, "beta": 105.68, "gamma": 99.74}, "sites": [["Co", "1a", 0, 0, 0], ["Au", "1f", 0.5, 0, 0.5], ["Au", "1g", 0, 0.5, 0.5], ["C", "2i", 0.0048, 0.4246, 0.684], ["C", "2i", 0.1068, 0.7227, 0.5926], ["C", "2i", 0.3202, 0.0048, 0.3073], ["C", "2i", 0.4477, 0.2163, 0.5493], ["O", "2i", 0.019, 0.2465, 0.0322], ["O", "2i", 0.2468, 0.0339, 0.9098], ["O", "2i", 0.3983, 0.4441, 0.1708], ["O", "2i", 0.4193, 0.7093, 0.0034], ["N", "2i", 0.0072, 0.3839, 0.7892], ["N", "2i", 0.1651, 0.8474, 0.6483], ["N", "2i", 0.2174, 0.0081, 0.1973], ["N", "2i", 0.4197, 0.339, 0.5779], ["H", "2i", 0.008, 0.2899, 0.9505], ["H", "2i", 0.1462, 0.291, 0.0937], ["H", "2i", 0.196, 0.0053, 0.817], ["H", "2i", 0.2862, 0.7318, 0.9867], ["H", "2i", 0.3134, 0.1384, 0.9255], ["H", "2i", 0.4301, 0.6262, 0.0567], ["H", "2i", 0.4802, 0.5097, 0.247], ["H", "2i", 0.4835, 0.4051, 0.1256]]}}, "values": {"formation_energy_eV_per_atom": -0.356, "energy_above_hull_meV_per_atom": 293, "cohesive_energy_eV_per_atom": 4.38, "band_gap_eV": 1.9, "gap_is_direct": false, "least_direct_gap_eV": 1.94, "density_g_per_cm3": 2.65, "volume_Å3_per_atom": 11.73, "magnetic_order": "ferromagnetic", "kind_of_order_is_decided_in_this_method": false, "net_moment_μB_per_formula_unit": 3.0, "formation_energy_with_spin_orbit_eV_per_atom": -0.361, "band_gap_with_spin_orbit_eV": 1.89, "dimensions_of_bonding": 1, "is_polar": false, "nearest_neighbours_Å": {"O–H": 0.97, "C–N": 1.15, "Au–C": 1.99, "Co–O": 2.04}, "neighbours": {"Co": "4 O (2 at 2.04 and 2 at 2.09 Å) and 2 N at 2.06 Å [CoO₄N₂ octahedron]", "Au1 and Au2": "4 C at 1.99 Å [AuC₄ square]", "C1, C2, C3 and C4": "1 N at 1.15 to 1.16 Å and 1 Au at 1.99 Å (N–C–Au 178 to 179°)", "O1 and O2": "2 H at 0.97 to 0.99 Å (104 to 109° apart) and 1 Co at 2.04 to 2.09 Å", "O3 and O4": "2 H at 0.97 to 0.99 Å (105 to 110° apart)", "N1, N2 and N4": "1 C at 1.15 to 1.16 Å", "N3": "1 C at 1.15 Å and 1 Co at 2.06 Å (C–N–Co 172°)", "H1": "1 O at 0.99 Å, facing 1 N at 1.72 Å (O–H···N 179°)", "H2, H5 and H8": "1 O at 0.99 Å, facing 1 O at 1.70 to 1.74 Å (O–H···O 155 to 174°)", "H3 and H7": "1 O at 0.97 Å, facing 1 N at 1.87 to 1.89 Å (O–H···N 160 to 163°)", "H4 and H6": "1 O at 0.98 Å, facing 1 O at 1.78 to 1.80 Å (O–H···O 163 to 173°)"}, "lowest_mixture_of_other_formulas": [{"formula": "NH4CH2O2N", "space_group": "Ibam", "share_of_atoms": 0.682, "formation_energy_eV_per_atom": -0.731, "structure_is_from": "the Materials Project"}, {"formula": "C", "share_of_atoms": 0.105}, {"formula": "CoCO3", "space_group": "R-3c", "share_of_atoms": 0.093, "formation_energy_eV_per_atom": -1.426, "structure_is_from": "the Materials Project"}, {"formula": "N2", "space_group": "P4_2/mnm", "share_of_atoms": 0.062, "formation_energy_eV_per_atom": -0.047, "structure_is_from": "the Materials Project"}, {"formula": "Au", "share_of_atoms": 0.046}, {"formula": "Co3O4", "space_group": "Fd-3m", "share_of_atoms": 0.011, "formation_energy_eV_per_atom": -1.409, "structure_is_from": "the Materials Project"}], "energy_above_that_mixture_meV_per_atom": 293}, "measured": ["Measured at 293 K: a = 6.648 Å, b = 8.512 Å, c = 10.084 Å, α = 92.78°, β = 105.68° and γ = 99.74° (Geisheimer et al., Dalton transactions, 2011; COD 7015979). The relaxed volume is 6.4% smaller. In the measured cell, the relaxed fractional coordinates put every atom but H within 0.14 Å of its measured place, and every H within 0.48 Å. A measured place of H is often rough, above all where it was found with X-rays, which hardly see H and put it too near the atom that it is bonded to. One C atom's nearest N in the measured crystal lies at 1.13 Å, and in the relaxed one those two lie 1.16 Å apart. Either the calculation or the measurement may be at fault, since published coordinates are often much less sure than the cell.", "Measured: volume 12.53 Å³/atom (293 K, diffraction)."], "notes_on_the_results": {"notes": ["DFT reaches this structure both by itself and after a learned potential has taken the relaxation's first steps. No distortion of lower symmetry was looked for, except any that an order of spins or orbitals brings, so the crystal may be unstable against one.", "Another state ties with parallel spins, which are shown by convention.", "The lowest orders that were compared lie within 1 meV per magnetic atom of each other, so in this method the crystal would order only below about 10 K, if at all, unless other pairs of spins couple more strongly.", "Its volume ends 6% smaller than in the measured structure from which it began. The calculation leaves out thermal and zero-point expansion.", "The strongest bonds, judged by their lengths, form chains and separate AuC₄N₄ and H₂O groups, and the shortest contact between those is O–H at 1.70 Å. Between atoms other than H it is O–O at 2.66 Å.", "The formation energy is relative to ferromagnetic fcc Co (lower in r²SCAN+rVV10 than its usual form), fcc Au, graphite, O₂ molecules, N₂ molecules and H₂ molecules.", "The magnetic order is undecided, since the lowest states are too close to rank with confidence.", "The band gap is indirect, from the zone-boundary point k = (0, 0.5, 0) to the zone-boundary point k = (0, 0, 0.5). Both edges of the gap belong to the minority spin. The least direct gap within one spin lies at the zone-boundary point k = (0, 0.5, 0). Here k is in the reciprocal axes of the conventional cell."]}, "run_times": {"relaxation_and_ground_state": ["The learned potential PET-OMat, first guess at the structure, which DFT may not use (43 atoms): 27 s on 4 vCPUs (AMD EPYC).", "r²SCAN+rVV10 single point, 17 runs: from 8 s (43 atoms, 24 k-points, light settings) to 36 s (86 atoms, 12 k-points, spin-polarised, light settings) on 16 vCPUs (AMD EPYC), summing to 5.5 min.", "r²SCAN+rVV10 relaxation, 6 runs (spin-polarised): from 20 s (43 atoms, 12 k-points, 6 steps) to 2.2 min (86 atoms, 48 k-points, 2 steps) on 16 vCPUs (AMD EPYC), summing to 5.7 min.", "r²SCAN+rVV10 single point with band energies, 3 runs (43 atoms, spin-polarised): from 21 s (12 k-points, bands at 17 k-points) to 80 s (96 k-points, bands at 84 k-points) on 16 vCPUs (AMD EPYC), summing to 2.6 min.", "r²SCAN+rVV10+SOC single point with band energies (43 atoms, 12 k-points, bands at 17 k-points): 3.7 min on 16 vCPUs (AMD EPYC).", "Together these used 4.7 vCPU-hours."]}}